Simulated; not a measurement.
{"stack_from_the_bottom_up": "Al-terminated CuAl2(110) | 7 atomic planes of N-terminated rock-salt TaN(111) | Al-terminated CuAl2(110)", "subject": "The electrical resistance and the adhesion of a thin crystalline layer between two conductors, as at the floor of a via in a chip's wiring.", "series": ["Conductors on both sides of 7 atomic planes of N-terminated rock-salt TaN(111) (what changes is the conductor, and with it the match of the lattices)", "Liners between two crystals of Al-terminated CuAl2(110) (what changes is the liner, which is one sheet, a film of about 1 nm, or a few such films)"], "method": {"structure": "Plane-wave PAW r²SCAN in our DFT code, at 0 K, with a smooth cutoff centred on 510 eV and no spin–orbit coupling. The slab has 157 atoms and 60 Å², with vacuum beyond it and a dipole correction. Its crystals share one plane lattice, at which each bulk was relaxed along the normal. Each lead's outer planes keep that bulk's spacing, and the upper ones move as one block. The rest was relaxed with 12 k-points in the plane and 0.2 eV of Gaussian smearing, without spin.", "search": "The search had three stages. In the first, the learned potentials PET-MAD-XS and PET-MAD tried 360 relaxations and short anneals. Those varied each crystal's translation and twin, and the number of each lead's atoms at its face (by whole formula units), which come from or go to its bulk. They kept only unmixed forms whose crystals stayed near their sites beneath their outermost atoms, of which r²SCAN relaxed 6. But this face of TaN can rebuild, so in the second stage it relaxed 19 starts that were made by a fixed rule. Under a perfect face of the conductor, one Ta atom of the outer plane, or about a third, two thirds or all of them, were lifted 1.9 Å, through the N plane. In another start that N plane was slipped sideways. Each was done at both of the film's faces. One more Ta was lifted in the first stage's lowest form, and in the second's for as long as that gained. A face that then had several out was tried with one fewer and with none. A slip that ended low was tried with the first stage's other counts of atoms too. On the relaxations' k-points the second stage's lowest ended 0.38 J/m² (23% of the work that is given) under the first's. A third stage followed. It held a compound lead's face at a fixed, higher count of atoms, in 5 separate runs on the same potentials, with 345 relaxations and anneals in all. Added atoms could reach further out by their own volume, but forms whose first layers mixed were set aside. One more start came from our earlier trials on this stack, with other seeds or settings. Searches like the first, with that room, went on from its lowest forms for 990 more. r²SCAN relaxed 20 new forms, among them the lowest with one more Ta lifted, and the lowest of all is given. Each of the fixed starts had one translation and twin, so a lower form may well exist, and no barrier to rebuilding was calculated. The faces' cuts, their orientation and the repeat were chosen, and no deeper mixing or reaction was tried.", "resistance": "Landauer transmission at zero bias between two semi-infinite perfect crystals, from plane-wave PAW DFT in our DFT code, in r²SCAN, PBEsol and LAK (the meta-GGA of Lebeda, Aschebrock and Kümmel), all on one structure. The junction's potential comes from a slab of 247 atoms, with about 15 Å or more of each crystal, k-points that span 38 Å or more, a Gaussian smearing of 0.1 eV and no search for lower electronic states. Each crystal's potential comes from a bulk run of its own. The plane waves fade out smoothly around 510 eV in r²SCAN, 480 eV in PBEsol and 570 eV in LAK. The conductance per area, G, is averaged over the electrons' energies at 300 K, with the atoms at rest, and is summed over 100 inequivalent k-points in r²SCAN, on a fixed mesh of 14×14. With G₁ and G₂ the perfect crystals' ballistic conductances, the specific resistance is 1/G − (1/G₁ + 1/G₂)/2, a formula that takes the arriving electrons' directions to be randomised. 1 fΩ m² is 10⁻¹⁵ Ω m².", "adhesion": "The work of adhesion parts two materials. A bare lead is left with a perfect, pure face, for which any atoms come from or go to its bulk, and a film stays on its other side. The stack has the same layers from both ends, so only its upper side was parted. Each half keeps the stack's plane lattice, and was shaken and relaxed by r²SCAN, with no search for reconstructions. The energies are single points with 28 k-points and 0.15 eV of smearing, extrapolated to none, each with a search for lower electronic states, which tries other magnetic orders in r²SCAN only. PBEsol and RPBE use r²SCAN's structures, scaled evenly to their own mean volume of the two leads."}, "checks_and_errors": {"resistance": "This method missed its lab check. On sharp joins of 27 pairs of elemental metals, the main method differed from the resistances measured in cold, mostly sputtered multilayers by a factor of 1.8 on average, with 16 too high, and several off by over threefold. A magnet counted by a quarter of the sum of its two spins' resistances. Without the 4 pairs that mix most in those samples the mean factor was 1.6. Where two pairs' measurements differ by over 75%, it ordered them rightly 83% of the time. Through a layer of h-BN it was many orders of magnitude under the one measurement, whose transferred sheet may not have been in clean contact. We found no usable measurement for a conducting liner, a residue or a compound's join. As a second code, SIESTA with TBtrans repeated 88 of our smaller junctions in PBEsol, on the same structures and by the same formula. Of those, 53 had a liner or residue, and 81 were drawn at random. It gave no result on 2 more. It hadn't finished 2 more. Our DFT code's whole resistance differed from SIESTA's by a median 1.9%, and by at most 17%.", "adhesion": "Works of adhesion missed our lab check, on 12 similar pairs, nearly all with Cu. Clean cells at 0 K differed from the measurements, most of which were made hot, by 99% of their size on average (10 too high).", "our_tests_of_these_stacks": "In 12 stacks, longer leads with refined k-points moved the resistance by under 4%, but by 9% through graphene. In eight, denser k-points moved the work by under 1%. Relaxing 4 Å more of each lead moved the work by up to 3%, and the resistance by up to 4% in six joins and by 5, 9 and 21% through three crystalline films. In 11 such stacks drawn at random, a search of twice the effort from another seed found a form over 0.01 J/m² lower once, by 0.08 J/m². The match matters more: Mo(001) | TiN(001) | Mo(001) had about three times the resistance and twice the adhesion with Mo[100] along TiN[110], atom for atom, as with their cube axes aligned, at 8:9 cells. ", "limits": "The film has no vacancies or grain boundaries, and its atoms are at rest, so it lacks a real film's own resistivity, and its resistance needn't rise with its thickness. A real liner is often amorphous, off its formula or oxidised. A small repeat has no widely spaced misfit dislocations, and fixes the crystals' orientation and strain. Against most of our conductors the main method rebuilds this face of TaN, which can raise the resistance severalfold or more, while PBEsol often prefers it whole. A real interface needn't reach its lowest form, so the values are only a rough guide to one."}, "layers_in_r²SCAN": {"lower CuAl2": {"crystal": "θ phase", "surface_cells": 3, "principal_strains_in_the_plane_percent": [-0.4, -1.0], "strain_along_the_normal_percent": 0.6}, "TaN": {"crystal": "rock salt", "surface_cells": 7, "principal_strains_in_the_plane_percent": [2.1, 0.7], "height_from_its_lowest_atom_to_its_highest_A": 7.41, "mean_and_largest_distance_of_an_atom_from_its_crystal's_site_A": [0.17, 0.34], "least_angle_between_its_closest_rows_of_metal_atoms_and_those_of_the_crystal_below_deg": 17}, "upper CuAl2": {"crystal": "θ phase", "surface_cells": 3, "principal_strains_in_the_plane_percent": [-0.4, -1.0], "strain_along_the_normal_percent": 0.6, "least_angle_between_its_closest_rows_of_metal_atoms_and_those_of_the_crystal_below_deg": 17}, "atoms_added_to_the_lower_and_the_upper_lead's_perfect_face": [6, 6]}, "resistance": {"by_method": {"r²SCAN": {"specific_resistance_fOhm_m2": 14.5, "conductance_per_fOhm_m2": 0.06393, "perfect_crystal's_ballistic_conductance_per_fOhm_m2": 0.894, "percent_of_channels_reflected": 92.8, "change_in_the_resistance_on_every_other_k_point_percent": 2.9}, "PBEsol": {"specific_resistance_fOhm_m2": 12.2, "conductance_per_fOhm_m2": 0.07543, "perfect_crystal's_ballistic_conductance_per_fOhm_m2": 0.916, "percent_of_channels_reflected": 91.8, "change_in_the_resistance_on_every_other_k_point_percent": 3.8}, "LAK": {"specific_resistance_fOhm_m2": 16.0, "conductance_per_fOhm_m2": 0.0582, "perfect_crystal's_ballistic_conductance_per_fOhm_m2": 0.88, "percent_of_channels_reflected": 93.4, "change_in_the_resistance_on_every_other_k_point_percent": 1.5}}, "range_across_methods_as_percent_of_their_mean": 27.2, "what_it_adds_to_a_via_of_10_by_10_nm_in_r²SCAN_ohm": 145}, "adhesion": {"TaN | upper CuAl2": {"work_of_adhesion_J_m2": {"r²SCAN": 1.65, "PBEsol": 1.83, "RPBE": 1.06}, "work_functions_of_the_parted_faces_in_r²SCAN_eV": {"lower half": 5.24, "upper half": 4.37}}}, "other_low_forms": [{"r²SCAN_energy_over_the_given_form_J_m2": 0.018, "r²SCAN_specific_resistance_fOhm_m2": 16.9, "doubts": ["Some of these results are doubtful; see the notes after them."], "notes_on_the_results": {"doubts": ["In r²SCAN: a crystal's potential in the slab strays from its bulk's by over 0.15 eV somewhere, so the slab may be too short."]}}], "with_copper_for_comparison": {"Cu(111) | 7 atomic planes of N-terminated rock-salt TaN(111) | Cu(111)": {"specific_resistance_fOhm_m2": {"r²SCAN": 22.6, "PBEsol": 15.2, "LAK": 30.4}, "least_work_of_adhesion_J_m2": {"r²SCAN": 1.38, "PBEsol": 1.23, "RPBE": 0.7}, "notes": ["Its TaN's face is rebuilt, and its lowest whole form has 5.77 fΩ m² in r²SCAN.", "In r²SCAN a form that is only 0.026 J/m² higher has 0.23 times this resistance, so the value hangs on which of them forms.", "In r²SCAN its transmission changes by a factor of 1.6 within 0.1 eV of the Fermi level, so its resistance may be sensitive to the smearing and the functional."]}}, "bonds_and_charges_in_r²SCAN": {"lower CuAl2 | TaN": {"spacing_of_the_two_first_layers_A": 1.85, "their_ranges_of_heights_A": [0.33, 0.25], "pairs_of_the_two_materials": {"Al-N": {"shortest_A": 1.82, "within_2.3_A": {"per_nm2": 11.6, "mean_A": 1.87}}, "Al-Ta": {"shortest_A": 3.01, "within_3.19_A": {"per_nm2": 5.0, "mean_A": 3.05}}, "Cu-N": {"shortest_A": 3.82}}, "atoms_at_the_interface": {"lower CuAl2": {"Al": {"atoms": 7}}, "TaN": {"N": {"atoms": 7}}}}, "TaN | upper CuAl2": {"spacing_of_the_two_first_layers_A": 1.85, "their_ranges_of_heights_A": [0.23, 0.33], "pairs_of_the_two_materials": {"N-Al": {"shortest_A": 1.81, "within_2.3_A": {"per_nm2": 11.6, "mean_A": 1.87}}, "N-Cu": {"shortest_A": 3.81}, "Ta-Al": {"shortest_A": 2.93, "within_3.19_A": {"per_nm2": 5.0, "mean_A": 3.02}}}, "atoms_at_the_interface": {"TaN": {"N": {"atoms": 7}}, "upper CuAl2": {"Al": {"atoms": 7}}}}, "the leads' deeper relaxed planes": {"lower CuAl2": {"Al": {"atoms": 12}, "Cu": {"atoms": 6}}, "upper CuAl2": {"Al": {"atoms": 12}, "Cu": {"atoms": 6}}}}, "notes": ["The given form has 6 atoms added to each lead's perfect face. That takes diffusion, so a real interface needn't reach it. ", "In r²SCAN, PBEsol and LAK: a crystal's potential in the slab strays from its bulk's by over 0.15 eV somewhere, so the slab may be too short.", "The first layer of a lead with added atoms, whose spacing is given, ends at the widest gap in height that begins within 1 Å of its outermost atom."], "structure": {"about": "The relaxed slab. Its first 21 atoms and its next 21 are perfect crystal, which the lower and the upper lead continue.", "cell_A": [[8.3129, 0.0, 0.0], [-4.0688, 7.2488, 0.0], [0.0, 0.0, 45.0]], "atoms_A": [["Al", 3.199, 3.082, 10.769], ["Al", 7.326, 0.666, 10.769], ["Al", -0.928, 5.499, 10.769], ["Al", 0.456, 3.13, 9.419], ["Al", 4.583, 0.714, 9.419], ["Al", 4.642, 5.546, 9.419], ["Al", 1.815, 5.451, 9.419], ["Al", 5.942, 3.035, 9.419], ["Al", 1.756, 0.619, 9.419], ["Al", -0.928, 5.499, 8.069], ["Al", 3.199, 3.082, 8.069], ["Al", 7.326, 0.666, 8.069], ["Cu", -0.957, 3.082, 7.284], ["Cu", 3.17, 0.666, 7.284], ["Cu", 3.228, 5.499, 7.284], ["Cu", 1.106, 1.874, 7.284], ["Cu", 1.165, 6.707, 7.284], ["Cu", 5.292, 4.29, 7.284], ["Al", 1.135, 4.29, 6.5], ["Al", 5.263, 1.874, 6.5], ["Al", -2.992, 6.707, 6.5], ["Al", -2.049, 6.978, 35.245], ["Al", 6.205, 2.146, 35.245], ["Al", 2.078, 4.562, 35.245], ["Al", 3.521, 7.026, 36.595], ["Al", 3.462, 2.193, 36.595], ["Al", -0.665, 4.61, 36.595], ["Al", 0.636, 2.098, 36.595], ["Al", 4.821, 4.515, 36.595], ["Al", 0.694, 6.931, 36.595], ["Al", 6.205, 2.146, 37.945], ["Al", 2.078, 4.562, 37.945], ["Al", -2.049, 6.978, 37.945], ["Cu", -2.078, 4.562, 38.729], ["Cu", 2.107, 6.978, 38.729], ["Cu", 2.049, 2.146, 38.729], ["Cu", -0.015, 3.354, 38.729], ["Cu", 4.171, 5.77, 38.729], ["Cu", 4.113, 0.938, 38.729], ["Al", -0.044, 0.938, 39.514], ["Al", 4.142, 3.354, 39.514], ["Al", 0.015, 5.77, 39.514], ["N", 5.355, 4.181, 19.335], ["N", -0.031, 3.108, 19.501], ["N", 2.998, 2.013, 19.551], ["N", 5.928, 1.092, 19.384], ["N", 0.653, 0.054, 19.305], ["N", -0.487, 6.206, 19.512], ["N", 2.452, 5.312, 19.426], ["Ta", 4.22, 5.604, 20.584], ["Ta", -1.312, 4.485, 20.456], ["Ta", 1.85, 3.508, 20.254], ["Ta", 4.814, 2.521, 20.645], ["Ta", -0.6, 1.293, 20.436], ["Ta", 2.317, 0.307, 20.605], ["Ta", 1.335, 6.624, 20.561], ["N", 3.411, 3.721, 21.725], ["N", -1.557, 2.828, 21.762], ["N", 1.218, 1.867, 21.751], ["N", 4.129, 0.658, 21.795], ["N", 2.972, 7.11, 21.817], ["N", -2.12, 5.835, 21.814], ["N", 0.678, 4.825, 21.772], ["Ta", 2.557, 5.298, 22.872], ["Ta", 5.295, 4.192, 22.861], ["Ta", 0.115, 3.153, 23.182], ["Ta", 2.975, 2.013, 23.149], ["Ta", 5.847, 1.324, 23.021], ["Ta", -3.468, 7.202, 22.828], ["Ta", -0.391, 6.179, 23.202], ["N", 2.04, 3.645, 24.304], ["N", 4.732, 2.666, 24.357], ["N", -0.579, 1.311, 24.155], ["N", 2.242, 0.278, 24.251], ["N", 1.434, 6.659, 24.194], ["N", 4.274, 5.578, 24.242], ["N", -1.297, 4.571, 24.245], ["Ta", 0.637, 4.872, 25.438], ["Ta", 3.639, 3.749, 25.82], ["Ta", 6.697, 2.855, 25.429], ["Ta", 1.148, 1.855, 25.431], ["Ta", 4.164, 0.736, 25.348], ["Ta", 3.076, 7.017, 25.472], ["Ta", -2.136, 5.994, 25.657], ["N", 0.058, 3.181, 26.674], ["N", 2.938, 2.001, 26.554], ["N", 5.98, 1.125, 26.479], ["N", 0.574, 0.072, 26.626], ["N", -0.435, 6.263, 26.713], ["N", 2.495, 5.322, 26.512], ["N", 5.487, 4.279, 26.595], ["Al", 0.202, 3.354, 17.68], ["Al", 2.813, 2.167, 17.743], ["Al", 5.207, 4.066, 17.432], ["Cu", 3.219, 0.597, 15.955], ["Cu", 1.12, 1.976, 15.898], ["Al", -2.955, 7.016, 14.606], ["Al", 5.235, 1.711, 14.784], ["Al", 0.899, 4.302, 15.029], ["Al", 2.615, 6.71, 13.683], ["Al", 2.535, 1.972, 13.68], ["Al", -1.624, 4.31, 13.644], ["Al", -0.318, 1.923, 13.672], ["Al", 3.943, 4.331, 13.627], ["Al", -0.211, 6.635, 13.761], ["Al", 5.278, 1.872, 12.185], ["Al", 1.113, 4.296, 12.364], ["Al", -3.001, 6.705, 12.058], ["Cu", 5.296, 4.284, 11.554], ["Cu", 1.145, 6.695, 11.553], ["Cu", 1.127, 1.899, 11.529], ["Cu", -0.934, 3.077, 11.528], ["Cu", 3.189, 5.491, 11.542], ["Cu", 3.181, 0.672, 11.571], ["Cu", -1.671, 5.433, 15.911], ["Al", 2.311, 4.975, 17.585], ["Cu", 7.395, 0.675, 15.812], ["Cu", 1.33, 6.582, 15.903], ["Cu", -1.335, 3.039, 15.907], ["Cu", 3.329, 3.212, 15.705], ["Al", -0.259, 6.162, 17.689], ["Al", 5.659, 1.292, 17.514], ["Al", -3.169, 7.13, 17.412], ["Cu", 3.877, 5.553, 15.874], ["Al", 5.264, 4.019, 28.449], ["Al", 2.739, 5.157, 28.341], ["Al", -0.079, 3.109, 28.562], ["Cu", 2.149, 6.891, 30.07], ["Cu", 4.334, 5.629, 30.115], ["Al", -0.09, 0.747, 31.225], ["Al", 0.051, 6.089, 31.411], ["Al", 3.833, 3.378, 30.983], ["Al", 2.672, 0.994, 32.344], ["Al", 2.787, 5.71, 32.267], ["Al", -1.373, 3.4, 32.371], ["Al", -2.694, 5.776, 32.331], ["Al", 1.367, 3.389, 32.39], ["Al", 5.532, 1.054, 32.312], ["Al", 0.002, 5.766, 33.958], ["Al", 4.118, 3.365, 33.644], ["Al", -0.033, 0.938, 33.82], ["Cu", -0.021, 3.342, 34.459], ["Cu", 4.132, 0.967, 34.472], ["Cu", 4.149, 5.764, 34.468], ["Cu", -2.123, 4.557, 34.466], ["Cu", 2.07, 2.144, 34.493], ["Cu", 2.114, 6.988, 34.441], ["Cu", 6.345, 2.29, 30.258], ["Al", 3.101, 2.36, 28.344], ["Cu", -1.975, 6.983, 30.201], ["Cu", 4.126, 1.059, 30.107], ["Cu", -1.404, 4.618, 30.118], ["Cu", 1.317, 4.483, 30.11], ["Al", 5.804, 1.166, 28.277], ["Al", -0.134, 6.193, 28.603], ["Al", 0.369, 0.307, 28.504], ["Cu", 1.636, 2.096, 30.156]]}, "run_times": ["r²SCAN relaxation of a bulk crystal, in our DFT code, 2 runs (6 atoms): 15 to 16 s each on 16 vCPUs (AMD EPYC).", "r²SCAN relaxation of a bulk crystal, in our DFT code (2 atoms): 6 s on 8 vCPUs (AMD EPYC).", "r²SCAN relaxation of the bulk crystals on their common plane lattice, in our DFT code (2 atoms): 131 s on 16 vCPUs (AMD EPYC).", "search for the stack's forms with the learned potentials PET-MAD-XS and PET-MAD, 4 runs (145 to 157 atoms): 860 to 3,020 s each on 16 vCPUs (AMD EPYC).", "r²SCAN relaxation of the stack, in our DFT code, 6 runs (145 atoms): 41 to 77 s each on one H200.", "r²SCAN relaxation of the stack, in our DFT code, 39 runs (145 to 163 atoms): 19 to 165 s each on one H100.", "r²SCAN relaxation of the stack, in our DFT code, which ended unfinished (145 atoms): 155 s on one H100.", "search at one count of a lead's atoms with the learned potentials PET-MAD-XS and PET-MAD, 5 runs (151 to 163 atoms): 242 to 1,729 s each on 16 vCPUs (AMD EPYC, Intel Xeon).", "r²SCAN single point of a strained bulk crystal, in our DFT code, 2 runs (6 atoms): 82 to 101 s each on 16 vCPUs (AMD EPYC).", "r²SCAN single point, in our DFT code, 5 runs (103 to 157 atoms): 60 to 87 s each on one H100.", "r²SCAN relaxation of one of the parted halves, in our DFT code, 2 runs (48 to 103 atoms): 10 to 29 s each on one H100.", "r²SCAN single point, in our DFT code, in which at least one calculation stopped for want of memory: 1,237 s on 16 vCPUs (Intel Xeon).", "PBEsol relaxation of a bulk crystal, in our DFT code, 2 runs (6 atoms): 12 to 13 s each on 16 vCPUs (AMD EPYC).", "PBEsol single point, in our DFT code, in which at least one calculation stopped for want of memory: 266 s on 16 vCPUs (Intel Xeon).", "PBEsol single point, in our DFT code, 3 runs (103 to 157 atoms): 31 to 43 s each on one H100.", "RPBE relaxation of a bulk crystal, in our DFT code, 2 runs (6 atoms): 21 s each on 16 vCPUs (AMD EPYC).", "RPBE single point, in our DFT code, in which at least one calculation stopped for want of memory: 400 s on 16 vCPUs (Intel Xeon).", "RPBE single point, in our DFT code, 3 runs (103 to 157 atoms): 32 to 41 s each on one H100.", "r²SCAN single point, in our DFT code (48 atoms): 721 s on 16 vCPUs (Intel Xeon).", "PBEsol single point, in our DFT code (48 atoms): 220 s on 16 vCPUs (Intel Xeon).", "RPBE single point, in our DFT code (48 atoms): 237 s on 16 vCPUs (Intel Xeon).", "PBEsol single point of a strained bulk crystal, in our DFT code, 2 runs (6 atoms): 43 to 56 s each on 16 vCPUs (AMD EPYC).", "RPBE single point of a strained bulk crystal, in our DFT code, 2 runs (6 atoms): 52 to 58 s each on 16 vCPUs (AMD EPYC).", "r²SCAN transmission in our DFT code, 4 runs (235 to 247 atoms): 89 to 383 s each on one H100.", "PBEsol transmission in our DFT code, 2 runs (235 to 247 atoms): 75 to 86 s each on one H100.", "LAK transmission in our DFT code, 3 runs (235 to 247 atoms): 105 to 519 s each on one H100.", "r²SCAN single point, in our DFT code, 2 runs (145 atoms): 73 to 76 s each on one H200."]}